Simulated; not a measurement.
{"defect": "interstitial O", "place": "2.5 Å into the amorphous In₃GaZn₂O₈ from interface 2, amorphous In₃GaZn₂O₈ over amorphous Al₂O₃", "stack": "amorphous Al₂O₃ on amorphous In₃GaZn₂O₈", "series": ["interstitial O in a stack of amorphous Al₂O₃ on amorphous In₃GaZn₂O₈, by its depth at interface 2, amorphous In₃GaZn₂O₈ over amorphous Al₂O₃"], "model": "The clean cell has 270 atoms and is 11.0 × 11.0 Å in the plane. It repeats 15 Å of amorphous In₃GaZn₂O₈ and 12 Å of amorphous Al₂O₃, with no vacuum. The periodic stack has 15 Å of amorphous In₃GaZn₂O₈ and 12 Å of amorphous Al₂O₃, with two abrupt interfaces and no hydrogen. Both glasses were melted and quenched together, with walls to keep their cations from mixing, on the learned potential NEP89, and then annealed on the learned potential PET-MAD, while a restraint kept the layers from polarising along the normal. This one was chosen from 8 that r²SCAN relaxed, by their energies, gaps, built-in fields and odd coordinations. It was quenched as InGaZnO₄, and In then replaced half of the Ga, evenly in depth and on the sites with more neighbours. r²SCAN aged it by keeping whichever of 882 local disturbances lowered it, and relaxed its atoms and its period at a fixed area. The glass rearranged on that replacement, with atoms moving by up to 2.1 Å, so a site may have other neighbours than in the InGaZnO₄ stack. It is one model of many possible local structures.", "method": "Plane-wave PAW DFT in our DFT code, with waves that fade out about a cutoff of 510 eV and end at 561, the one k-point (¼, ¼, ¼) and 0.01 eV of Gaussian smearing. The meta-GGA r²SCAN and the screened hybrid HSE06 each relaxed all the atoms, at a fixed lattice. The learned potential PET-MAD, which knows no charge, relaxed 80 starts near this site and proposed 32 forms. Rough neutral single points, and then the relaxed states' orbitals, suggested which charges could be stable with the Fermi level between about -0.2 and 2.5 eV on HSE06's scale below. No charge past ±4 was tried, nor past ±2 in a cell that differs from the clean one only by an O atom or an added H. r²SCAN relaxed the likeliest forms, and some that were built by rule, with the charge +2, +1, 0, −1 or −2. In each charge that it held, it also relaxed any new form among the lowest two that another learned potential found from those forms and 32 or more distortions. That search had two rounds, whose starts and forms are counted together, repeats included. The second had more and other distortions, and handed up to twice as many forms to r²SCAN. HSE06 relaxed the lowest of them and further starts, with the charge +2, +1, 0, −1 or −2. Each charge's lowest state was then solved again, in every functional, with a free spin and a search for lower electronic states. A charge counts only if it stays at the defect. Its periodic images are removed by this study's own solution of Komsa and Pasquarello's model, with a Gaussian charge and a fitted dipole between layers of calculated permittivity, lined up at the far atoms. As a check, HSE06 relaxed each state again in a cell of twice the area, without that search. A layer's band edges are calculated apart, in the same functional on a k-mesh, and lined up by the potential at its inner atoms. They are the bulk material's, and lack a thin layer's confinement, though a monolayer's are those of the lone sheet. A crystal's have r²SCAN's shift from spin–orbit coupling, which nothing else has, and a glass's lie in the tails of its bands. No energy has vibrations or temperature.", "known_errors": "Against 10 measured levels of dangling bonds at Si and SiC under SiO₂, HSE06 was 0.58 eV off on average (28% of the gap). That failed our check, as it did no better between like cases than predicting no change. On Si its +1/0 levels were on average 0.31 eV too low (28%), and its 0/−1 levels 0.13 eV too high (12%). On SiC those of a C adatom over a second-layer C, which may not be the measured centre, were 2.01 eV too high (62%). Against 46 measured levels of main-group defects in bulk crystals, placed in the middle of such stacks' channels, HSE06 gave a value for 43, and was 0.13 eV off on average (7% of the gap). That missed our marks, but beat predicting no change between like cases. Against 24 measured levels of transition metals placed likewise, HSE06 was 0.18 eV off on average (13% of the gap). That passed our check. Against 9 measured levels in insulators, which are less surely assigned, HSE06 gave a value for 7, and was 0.54 eV off on average (8% of the insulator's calculated gap), mostly too low. That missed our marks, but beat predicting no change between like cases. Against 36 measured valence offsets at insulators, HSE06 was 0.73 eV off on average (36% of their size), mostly too low. That missed our marks, but beat predicting no change between like cases. HSE06's isotropic hyperfine couplings were a median of 22% from 9 measured ones. That missed our marks, but beat predicting no change between like cases. A 4×4 k-mesh moved r²SCAN's formation energies of seven defects by up to 0.03 eV (about 1%) in a stack on Si that is 12 Å wide, and a Si vacancy's by 0.18 eV (about 5%) in one of 11 Å. The search for forms had one round unless the method says two, and it can miss a lower one, above all in a glass. After one round, a harder search put some charge over 0.1 eV lower in r²SCAN in 18 of 70 random defects, by 0.55 eV on average (19% of those formation energies) and up to 1.3. After two, a third round did so in 8 of 50 others, by 0.47 eV on average (23% of those formation energies) and up to 1.0. A state with fewer than two unpaired electrons had our DFT code's light search for lower electronic states, and its standard one lowered none of 180 such states. In 139 defects, VASP's r²SCAN levels on the same structures differed by 0.02 eV on average (0.8% of the first layer's HSE06 gap).", "notes": ["In charge −2 the atoms ended in different forms in HSE06 and r²SCAN, so part of their difference is one of structure.", "In HSE06's charge +1 the added atom has pushed one of the stack's own over 2 Å away. The place given is the added atom's, and the trap may lie several Å from it.", "In a cell of twice the area, charge −1 relaxed to other bonds, which is part of its change there.", "A level within about 1 eV of an edge of amorphous In₃GaZn₂O₈ may be that of a carrier which the glass traps by itself, beside the defect.", "At a level outside the gap of amorphous In₃GaZn₂O₈, one of the two charges would in time give its carrier to those bands. It stays at the defect here, since this thin cell's gap is wider or its own atoms hold it.", "In the cell of twice the area, the stack rearranged far from the defect in charge 0, so that gives no check."], "conventions": "Edges, levels and orbitals count from each functional's own valence edge of amorphous In₃GaZn₂O₈, where that layer comes nearest to the defect. A formation energy has the Fermi level there, and exchanges atoms with O₂ molecules. Atoms keep their numbers in the clean stack. The near atoms' places count from the defect's centre, with z across the layers. Each is at its periodic image nearest that, so a bond may cross the cell's edge. An IAO charge is an atom's charge in our DFT code's intrinsic atomic orbitals. A distortion includes any shift of whole layers against each other, which so small a cell can exaggerate.", "band_edges_eV": {"HSE06": {"amorphous In₃GaZn₂O₈": {"valence": 0.0, "conduction": 2.26}, "amorphous Al₂O₃": {"valence": -0.49, "conduction": 4.94}}, "HISS": {"amorphous In₃GaZn₂O₈": {"valence": 0.0, "conduction": 3.19}, "amorphous Al₂O₃": {"valence": -0.59, "conduction": 5.92}}, "TASK": {"amorphous In₃GaZn₂O₈": {"valence": 0.0, "conduction": 2.07}, "amorphous Al₂O₃": {"valence": -0.62, "conduction": 5.5}}, "r²SCAN": {"amorphous In₃GaZn₂O₈": {"valence": 0.0, "conduction": 1.18}, "amorphous Al₂O₃": {"valence": -0.5, "conduction": 3.87}}}, "lowest held charges as the Fermi level rises through the gap of amorphous In₃GaZn₂O₈": {"HSE06": ["+1", "0", "−2"], "HISS": ["+1", "0", "−2"], "TASK": ["0", "−2"], "r²SCAN": ["0", "−2"]}, "charge_transition_levels": [{"charges": "+1/0", "eV": {"HSE06": 0.84, "HISS": 1.25, "TASK": -0.04}, "against amorphous In₃GaZn₂O₈": {"in the gap": ["HSE06", "HISS"], "under the valence edge": ["TASK"]}, "in_HSE06": {"both_charges_can_be_the_lowest": true, "note": "The two charges differ in their bonds, so the distortion and any relaxation energy include that rebonding, which may have a barrier.", "from the edges of amorphous In₃GaZn₂O₈, eV": {"over_valence": 0.84, "under_conduction": 1.42}, "from the edges of amorphous Al₂O₃, eV": {"over_valence": 1.33, "under_conduction": 4.11}, "at the fixed atoms of charge +1": {"vertical_level_eV": 2.72, "relaxation_energy_eV": 1.88}}}, {"charges": "0/−1", "eV": {"HSE06": 2.57, "HISS": 3.2, "TASK": 1.28, "r²SCAN": 1.45}, "against amorphous In₃GaZn₂O₈": {"over the conduction edge": ["HSE06", "HISS", "r²SCAN"], "in the gap": ["TASK"]}, "in_HSE06": {"both_charges_can_be_the_lowest": false, "note": "The two charges differ in their bonds, so the distortion and any relaxation energy include that rebonding, which may have a barrier.", "from the edges of amorphous In₃GaZn₂O₈, eV": {"over_valence": 2.57, "under_conduction": -0.31}, "from the edges of amorphous Al₂O₃, eV": {"over_valence": 3.06, "under_conduction": 2.37}}}, {"charges": "0/−2", "eV": {"HSE06": 1.95, "HISS": 2.41, "TASK": 1.03, "r²SCAN": 1.03}, "against amorphous In₃GaZn₂O₈": {"in the gap": ["HSE06", "HISS", "TASK", "r²SCAN"]}, "in_HSE06": {"both_charges_can_be_the_lowest": true, "note": "The two charges differ in their bonds, so the distortion and any relaxation energy include that rebonding, which may have a barrier.", "from the edges of amorphous In₃GaZn₂O₈, eV": {"over_valence": 1.95, "under_conduction": 0.32}, "from the edges of amorphous Al₂O₃, eV": {"over_valence": 2.44, "under_conduction": 3.0}}}, {"charges": "−1/−2", "eV": {"HSE06": 1.33, "HISS": 1.62, "TASK": 0.79, "r²SCAN": 0.61}, "against amorphous In₃GaZn₂O₈": {"in the gap": ["HSE06", "HISS", "TASK", "r²SCAN"]}, "in_HSE06": {"both_charges_can_be_the_lowest": false, "mass_weighted_distortion_angstrom_root_u": 16.4, "note": "The two charges differ in their bonds, so the distortion and any relaxation energy include that rebonding, which may have a barrier.", "from the edges of amorphous In₃GaZn₂O₈, eV": {"over_valence": 1.33, "under_conduction": 0.94}, "from the edges of amorphous Al₂O₃, eV": {"over_valence": 1.82, "under_conduction": 3.62}, "at the fixed atoms of charge −2": {"vertical_level_eV": 0.1, "relaxation_energy_eV": 1.23}, "eV in a cell of twice the area": 1.36}}], "U = E(q+1) + E(q−1) − 2E(q), in eV, by q": {"0": {"HSE06": 1.73, "HISS": 1.95, "TASK": 1.31}, "−1": {"HSE06": -1.24, "HISS": -1.58, "TASK": -0.49, "r²SCAN": -0.84}}, "charge_states": [{"charge": "+1", "formation_energy_eV": {"HSE06": 0.23, "HISS": -0.35}, "in_HSE06": {"net_spin_moment_mu_B": 1, "atoms": [{"atom": "O271", "bonds_angstrom": {"Zn51": 1.96, "Ga16": 2.082, "In4": 2.144, "In27": 2.255}, "bond_angles_degrees": [90.8, 93.8, 95.3, 100.9, 113.7, 149.7], "iao_charge": -0.94}, {"atom": "O87", "bonds_angstrom": {"O198": 1.296, "Ga20": 2.089}, "bond_angles_degrees": [121.9], "iao_charge": -0.21, "iao_charge_in_the_clean_stack": -0.93}, {"atom": "O198", "bonds_angstrom": {"O87": 1.296, "In26": 2.265, "In4": 2.349}, "bond_angles_degrees": [98.9, 118.4, 124.5], "iao_charge": -0.23, "iao_charge_in_the_clean_stack": -0.96}, {"atom": "In4", "bonds_angstrom": {"O127": 2.072, "O271": 2.144, "O232": 2.147, "O247": 2.199, "O227": 2.302, "O198": 2.349}, "iao_charge": 1.18, "iao_charge_in_the_clean_stack": 1.15}, {"atom": "In26", "bonds_angstrom": {"O93": 2.036, "O69": 2.102, "O80": 2.127, "O214": 2.195, "O198": 2.265, "O76": 2.306}, "iao_charge": 1.22, "iao_charge_in_the_clean_stack": 1.22}, {"atom": "In27", "bonds_angstrom": {"O257": 2.106, "O118": 2.122, "O69": 2.149, "O116": 2.209, "O271": 2.255}, "iao_charge": 1.24, "iao_charge_in_the_clean_stack": 1.23}, {"atom": "Zn42", "bonds_angstrom": {"O227": 1.889, "O91": 1.911, "O256": 1.965, "O195": 2.197}, "bond_angles_degrees": [86.4, 92.3, 95.0, 99.6, 101.9, 161.8], "iao_charge": 1.49, "iao_charge_in_the_clean_stack": 1.5}, {"atom": "Zn51", "bonds_angstrom": {"O128": 1.865, "O271": 1.96, "O252": 1.978, "O88": 2.061}, "bond_angles_degrees": [84.7, 103.8, 112.3, 113.3, 115.3, 127.3], "iao_charge": 1.52, "iao_charge_in_the_clean_stack": 1.51}], "new_bonds_angstrom": {"In4–O271": 2.14, "Ga16–O271": 2.08, "In26–O214": 2.19, "In27–O271": 2.26, "In34–O256": 2.49, "Zn42–O195": 2.2, "Zn51–O271": 1.96, "O87–O198": 1.3}, "broken_bonds_angstrom": {"In4–O87": 2.85, "In26–O87": 3.1, "In27–O198": 3.7, "Zn42–O87": 2.49, "Zn51–O198": 4.07, "O97–Al187": 2.38, "Al165–O222": 2.57}, "largest_move_of_a_host_atom_angstrom": {"within 5 Å": 2.13, "beyond": 0.33}, "hirshfeld_spins": {"O87": 0.49, "O198": 0.42}, "hyperfine_couplings_MHz": [{"atom": "O87", "isotope": "O-17", "isotropic": -49.4, "principal_values": [-233.5, 40.6, 44.8]}, {"atom": "O198", "isotope": "O-17", "isotropic": -39.9, "principal_values": [-198.1, 37.1, 41.5]}, {"atom": "In4", "isotope": "In-115", "isotropic": -19.2, "principal_values": [-25.3, -24.0, -8.2]}, {"atom": "O271", "isotope": "O-17", "isotropic": -3.4, "principal_values": [-8.7, -0.8, -0.8]}], "included_correction_for_periodic_images_eV": 0.04, "near_atoms_angstrom": {"O271": [-0.02, 0.05, 0.05], "Zn51": [-1.31, -1.04, -0.94], "Ga16": [0.94, -1.59, 0.89], "In4": [-0.78, 0.81, 1.9], "In27": [1.21, 0.35, -1.82], "O116": [2.01, -1.38, -0.69], "O88": [-0.48, -2.62, 0.09], "O232": [0.44, -0.83, 2.55], "O198": [-0.49, 2.67, 0.5], "O69": [-0.45, 1.49, -2.55], "O252": [-0.96, -1.03, -2.89], "Zn58": [2.59, 1.74, 0.87], "O227": [1.21, 1.88, 2.37], "O257": [2.46, 1.89, -1.1], "O128": [-3.17, -0.98, -0.83], "O247": [-2.9, 1.22, 1.51], "In26": [-1.53, 2.95, -1.49], "O87": [-0.59, 3.61, 1.38], "O93": [-3.3, 1.94, -1.54], "O118": [2.59, 0.05, -3.41], "O127": [-1.32, 1.61, 3.74], "O80": [-0.06, 4.49, -1.36], "Zn42": [1.68, 3.71, 2.4], "O256": [2.74, 3.87, 0.75], "O76": [-2.84, 4.24, -0.09], "Ga20": [-2.37, 4.68, 1.66], "O214": [-2.16, 4.54, -2.87], "O195": [3.48, 3.6, 3.65], "O91": [1.67, -5.42, 2.78]}}, "change of HSE06's formation energy in a cell of twice the area, eV": 0.0}, {"charge": "0", "formation_energy_eV": {"HSE06": 1.07, "HISS": 0.91, "r²SCAN": 0.98}, "in_HSE06": {"net_spin_moment_mu_B": 0, "atoms": [{"atom": "O271", "bonds_angstrom": {"Zn51": 1.942, "Ga16": 2.049, "In4": 2.185, "In27": 2.187}, "bond_angles_degrees": [94.4, 95.0, 97.0, 103.1, 114.7, 142.9], "iao_charge": -0.94}, {"atom": "In4", "bonds_angstrom": {"O127": 2.093, "O198": 2.117, "O232": 2.182, "O271": 2.185, "O247": 2.24, "O227": 2.314}, "iao_charge": 1.19, "iao_charge_in_the_clean_stack": 1.15}, {"atom": "O87", "bonds_angstrom": {"O198": 1.428, "Ga20": 1.924, "Zn42": 1.99}, "bond_angles_degrees": [104.6, 121.4, 134.0], "iao_charge": -0.56, "iao_charge_in_the_clean_stack": -0.93}, {"atom": "In26", "bonds_angstrom": {"O93": 2.062, "O69": 2.121, "O80": 2.134, "O198": 2.135, "O214": 2.248, "O76": 2.302}, "iao_charge": 1.22, "iao_charge_in_the_clean_stack": 1.22}, {"atom": "In27", "bonds_angstrom": {"O257": 2.099, "O118": 2.132, "O69": 2.171, "O271": 2.187, "O116": 2.224}, "iao_charge": 1.24, "iao_charge_in_the_clean_stack": 1.23}, {"atom": "O198", "bonds_angstrom": {"O87": 1.428, "In4": 2.117, "In26": 2.135}, "bond_angles_degrees": [98.9, 113.9, 132.4], "iao_charge": -0.45, "iao_charge_in_the_clean_stack": -0.96}, {"atom": "Zn51", "bonds_angstrom": {"O128": 1.863, "O271": 1.942, "O252": 1.976, "O88": 2.047}, "bond_angles_degrees": [84.5, 104.8, 110.9, 113.8, 114.7, 127.6], "iao_charge": 1.52, "iao_charge_in_the_clean_stack": 1.51}], "new_bonds_angstrom": {"In4–O271": 2.19, "Ga16–O271": 2.05, "In26–O214": 2.25, "In27–O271": 2.19, "Zn51–O271": 1.94, "O87–O198": 1.43}, "broken_bonds_angstrom": {"In4–O87": 2.73, "In26–O87": 3.01, "In27–O198": 3.59, "Zn51–O198": 3.94}, "largest_move_of_a_host_atom_angstrom": {"within 5 Å": 1.99, "beyond": 0.19}, "localised_orbitals": [{"eV": -0.09, "spin": "both", "filling": 1.0, "share_on_the_near_atoms": 0.38, "largest_shares": {"O87": 0.27, "O198": 0.24, "O242": 0.08, "O271": 0.04}}], "included_correction_for_periodic_images_eV": 0.0, "near_atoms_angstrom": {"O271": [0.0, 0.0, 0.0], "Zn51": [-1.31, -1.07, -0.95], "Ga16": [0.93, -1.6, 0.88], "In4": [-0.74, 0.93, 1.84], "In27": [1.23, 0.37, -1.77], "O116": [2.05, -1.38, -0.69], "O198": [-0.57, 2.53, 0.46], "O232": [0.43, -0.79, 2.52], "O88": [-0.48, -2.64, 0.07], "O69": [-0.47, 1.48, -2.56], "O252": [-0.95, -1.07, -2.89], "O257": [2.47, 1.91, -1.07], "O227": [1.28, 1.92, 2.38], "Zn58": [2.69, 1.82, 0.92], "O128": [-3.17, -0.98, -0.81], "O247": [-2.94, 1.2, 1.53], "In26": [-1.51, 2.93, -1.41], "O87": [-0.63, 3.62, 1.39], "O93": [-3.32, 1.96, -1.53], "O118": [2.58, 0.07, -3.39], "O127": [-1.29, 1.59, 3.74], "Zn42": [1.23, 3.81, 2.07], "O80": [-0.08, 4.52, -1.37], "O76": [-2.87, 4.24, -0.09], "Ga20": [-2.27, 4.59, 1.67], "O214": [-2.15, 4.47, -2.91]}}, "higher_forms_without_the_electronic_search": {"r²SCAN": [{"eV_higher": 0.21, "net_spin_moment_mu_B": 0, "new_bonds_angstrom": {"Ga16–O271": 2.18, "In27–O271": 2.12, "O198–O271": 1.48}, "broken_bonds_angstrom": {"In27–O198": 3.0}}, {"eV_higher": 0.27, "net_spin_moment_mu_B": 0, "new_bonds_angstrom": {"Ga15–O203": 2.29, "Ga16–O198": 2.29, "In26–O271": 2.38, "In27–O271": 2.15, "Zn46–O77": 2.22, "Zn46–O128": 2.21, "O198–O271": 1.48}, "broken_bonds_angstrom": {"In26–O198": 3.11, "In27–O198": 2.92, "Zn46–O136": 2.92, "O89–Al143": 2.68}}, {"eV_higher": 0.48, "net_spin_moment_mu_B": 0, "new_bonds_angstrom": {"Ga5–O271": 1.89, "Zn58–O271": 1.99, "O257–O271": 1.48}, "broken_bonds_angstrom": {"Ga5–O96": 2.65, "Ga5–O257": 2.77, "Zn58–O257": 2.88, "O89–Al143": 2.53}}, {"eV_higher": 0.54, "net_spin_moment_mu_B": 0, "new_bonds_angstrom": {"Ga15–O203": 2.29, "In27–O271": 2.11, "Zn46–O77": 2.25, "Zn46–O128": 2.17, "Zn58–O271": 1.97, "O257–O271": 1.46}, "broken_bonds_angstrom": {"Ga5–O96": 2.57, "In27–O257": 2.75, "Zn46–O136": 2.91, "Zn58–O257": 2.82, "O89–Al143": 2.79}}]}}, {"charge": "−1", "formation_energy_eV": {"HSE06": 3.63, "HISS": 4.11, "r²SCAN": 2.43}, "in_HSE06": {"net_spin_moment_mu_B": 1, "atoms": [{"atom": "O271", "bonds_angstrom": {"Zn58": 2.104, "In27": 2.138, "In26": 2.22}, "bond_angles_degrees": [94.9, 102.9, 141.9], "iao_charge": -0.74}, {"atom": "O198", "bonds_angstrom": {"Zn51": 1.904, "Ga16": 2.048, "In4": 2.109}, "bond_angles_degrees": [100.3, 104.0, 142.4], "iao_charge": -0.79, "iao_charge_in_the_clean_stack": -0.96}, {"atom": "Ga5", "bonds_angstrom": {"O257": 1.83, "O121": 1.848, "O89": 1.871, "O135": 1.892}, "bond_angles_degrees": [92.0, 101.1, 107.1, 110.9, 118.8, 120.8], "iao_charge": 1.09, "iao_charge_in_the_clean_stack": 1.07}, {"atom": "O96", "bonds_angstrom": {"Al143": 1.817, "In19": 2.052, "In9": 2.25}, "bond_angles_degrees": [92.2, 119.9, 130.0], "iao_charge": -0.88, "iao_charge_in_the_clean_stack": -0.83}, {"atom": "In26", "bonds_angstrom": {"O93": 2.09, "O80": 2.095, "O69": 2.199, "O271": 2.22, "O87": 2.355, "O76": 2.409}, "iao_charge": 1.22, "iao_charge_in_the_clean_stack": 1.22}, {"atom": "In27", "bonds_angstrom": {"O118": 2.085, "O257": 2.128, "O69": 2.134, "O271": 2.138, "O116": 2.24}, "iao_charge": 1.25, "iao_charge_in_the_clean_stack": 1.23}, {"atom": "Zn46", "bonds_angstrom": {"O65": 2.009, "O114": 2.033, "O128": 2.151, "O77": 2.209, "O92": 2.278}, "iao_charge": 1.54, "iao_charge_in_the_clean_stack": 1.54}, {"atom": "O136", "bonds_angstrom": {"Al185": 1.74, "Al143": 1.776, "Zn55": 1.95}, "bond_angles_degrees": [109.9, 118.8, 125.1], "iao_charge": -1.03, "iao_charge_in_the_clean_stack": -1.05}], "new_bonds_angstrom": {"Ga16–O198": 2.05, "In26–O271": 2.22, "In27–O271": 2.14, "Zn46–O77": 2.21, "Zn46–O128": 2.15, "Zn58–O271": 2.1}, "broken_bonds_angstrom": {"Ga5–O96": 2.66, "In26–O198": 3.19, "In27–O198": 2.98, "Zn46–O136": 2.98, "O89–Al143": 2.89}, "largest_move_of_a_host_atom_angstrom": {"within 5 Å": 1.0, "beyond": 0.73}, "hirshfeld_spins": {"O271": 0.5, "O198": 0.42}, "hyperfine_couplings_MHz": [{"atom": "O271", "isotope": "O-17", "isotropic": -89.9, "principal_values": [-262.2, -4.2, -3.1]}, {"atom": "O198", "isotope": "O-17", "isotropic": -109.7, "principal_values": [-259.6, -34.9, -34.6]}, {"atom": "O88", "isotope": "O-17", "isotropic": -9.4, "principal_values": [-17.6, -5.3, -5.2]}, {"atom": "O257", "isotope": "O-17", "isotropic": -9.6, "principal_values": [-17.0, -6.1, -5.9]}], "localised_orbitals": [{"eV": 3.39, "spin": "down", "filling": 0.0, "share_on_the_near_atoms": 0.69, "largest_shares": {"O271": 0.33, "O198": 0.28}}], "included_correction_for_periodic_images_eV": 0.06, "near_atoms_angstrom": {"O198": [-0.52, -0.17, 0.29], "O271": [0.58, 1.55, -0.14], "Ga16": [0.81, -1.59, 0.93], "Zn51": [-1.52, -1.18, -0.97], "O116": [1.91, -1.24, -0.63], "In4": [-0.74, 1.11, 1.96], "In27": [1.41, 0.57, -1.86], "O232": [0.46, -0.75, 2.59], "O88": [-0.56, -2.7, 0.09], "In26": [-1.12, 2.69, -1.0], "O69": [-0.33, 1.5, -2.67], "Zn58": [2.43, 1.81, 0.82], "O252": [-1.11, -1.08, -2.85], "O93": [-2.85, 1.54, -1.25], "O227": [1.24, 2.02, 2.55], "O87": [-0.88, 3.18, 1.29], "O247": [-2.95, 1.13, 1.64], "O257": [2.74, 2.11, -1.26], "O128": [-3.45, -1.29, -0.82], "Zn55": [2.19, -2.94, -1.74], "In19": [3.97, -1.17, 0.23], "O118": [2.71, 0.1, -3.42], "O80": [-0.06, 4.46, -1.35], "In9": [-4.22, 0.23, -2.08], "O96": [4.67, -0.24, -1.46], "O76": [-2.85, 4.12, -0.12], "O77": [-3.52, -3.89, 0.11], "Ga5": [4.54, 2.42, -1.39], "Al143": [4.27, -0.91, -3.1], "O136": [3.67, -2.58, -2.95], "O65": [4.61, -3.13, -0.07], "Zn46": [-4.84, -2.85, -1.32], "O121": [5.33, 2.49, 0.28], "O92": [-4.93, -1.49, -3.15], "O135": [4.27, 4.26, -1.75], "O89": [5.47, 1.71, -2.86], "Al185": [4.01, -3.46, -4.42], "O114": [-4.68, -4.62, -2.3]}}, "change of HSE06's formation energy in a cell of twice the area, eV": -0.02, "higher_forms_without_the_electronic_search": {"HSE06": [{"eV_higher": 0.1, "net_spin_moment_mu_B": 1, "new_bonds_angstrom": {"In4–O271": 2.11, "Ga16–O198": 2.03, "In26–O271": 2.24, "Zn46–O77": 2.18, "Zn46–O128": 2.21, "Zn51–O271": 1.94, "Zn58–O198": 2.11}, "broken_bonds_angstrom": {"In26–O198": 3.38, "Zn46–O136": 2.96, "Zn51–O198": 2.95, "O89–Al143": 2.59}}], "r²SCAN": [{"eV_higher": 0.04, "net_spin_moment_mu_B": 1, "new_bonds_angstrom": {"In4–O271": 2.13, "Ga16–O198": 2.03, "In26–O271": 2.24, "Zn46–O77": 2.19, "Zn46–O128": 2.21, "Zn51–O271": 1.93, "Zn58–O198": 2.11}, "broken_bonds_angstrom": {"In26–O198": 3.39, "Zn46–O136": 2.92, "Zn51–O198": 2.96}}, {"eV_higher": 0.1, "net_spin_moment_mu_B": 1, "new_bonds_angstrom": {"Ga16–O198": 2.12, "In26–O271": 2.24, "In27–O271": 2.14, "In32–O271": 2.12, "Zn46–O77": 2.22, "Zn46–O128": 2.26, "Zn58–O271": 2.15}, "broken_bonds_angstrom": {"Ga5–O96": 2.8, "In26–O198": 2.99, "In32–O257": 3.34, "Zn46–O136": 2.93, "O89–Al143": 2.82}}, {"eV_higher": 0.16, "net_spin_moment_mu_B": 1, "new_bonds_angstrom": {"In26–O271": 2.28, "In27–O271": 2.11, "Zn46–O77": 2.22, "Zn46–O128": 2.15, "Zn58–O271": 2.02}, "broken_bonds_angstrom": {"Ga5–O96": 2.59, "In27–O198": 3.21, "Zn46–O136": 2.94, "O89–Al143": 2.74}}]}}, {"charge": "−2", "formation_energy_eV": {"HSE06": 4.96, "HISS": 5.72, "r²SCAN": 3.03}, "in_HSE06": {"net_spin_moment_mu_B": 0, "atoms": [{"atom": "O271", "bonds_angstrom": {"In32": 2.059, "In27": 2.093, "In26": 2.146, "Zn58": 2.15}, "bond_angles_degrees": [92.7, 95.8, 103.8, 104.8, 130.9, 133.1], "iao_charge": -0.94}, {"atom": "Ga5", "bonds_angstrom": {"O257": 1.815, "O121": 1.829, "O135": 1.861, "O89": 1.906}, "bond_angles_degrees": [99.7, 103.6, 104.5, 106.1, 122.0, 122.3], "iao_charge": 1.08, "iao_charge_in_the_clean_stack": 1.07}, {"atom": "O96", "bonds_angstrom": {"Al143": 1.834, "In19": 2.029, "Zn46": 2.065, "In9": 2.339}, "bond_angles_degrees": [90.7, 94.0, 97.1, 106.3, 128.9, 132.3], "iao_charge": -0.94, "iao_charge_in_the_clean_stack": -0.83}, {"atom": "In26", "bonds_angstrom": {"O93": 2.134, "O271": 2.146, "O80": 2.17, "O69": 2.173, "O87": 2.321, "O198": 2.333}, "iao_charge": 1.19, "iao_charge_in_the_clean_stack": 1.22}, {"atom": "O76", "bonds_angstrom": {"Ga20": 1.857, "Zn48": 1.973, "In28": 2.039}, "bond_angles_degrees": [99.6, 123.9, 136.1], "iao_charge": -0.95, "iao_charge_in_the_clean_stack": -0.91}, {"atom": "In32", "bonds_angstrom": {"O271": 2.059, "O209": 2.159, "O256": 2.19, "O109": 2.191, "O135": 2.195, "O80": 2.243}, "iao_charge": 1.19, "iao_charge_in_the_clean_stack": 1.23}, {"atom": "O257", "bonds_angstrom": {"Ga5": 1.815, "Zn58": 1.965, "In27": 2.191, "In19": 2.274}, "bond_angles_degrees": [95.1, 98.6, 103.2, 104.0, 124.2, 124.3], "iao_charge": -0.9, "iao_charge_in_the_clean_stack": -0.9}, {"atom": "Zn44", "bonds_angstrom": {"O193": 1.88, "O138": 1.892, "O74": 2.103, "O104": 2.149}, "bond_angles_degrees": [87.5, 88.4, 93.3, 105.1, 109.3, 154.6], "iao_charge": 1.51, "iao_charge_in_the_clean_stack": 1.52}], "new_bonds_angstrom": {"Ga11–O264": 2.19, "In19–O257": 2.27, "In23–O238": 2.28, "In26–O271": 2.15, "In27–O271": 2.09, "In32–O271": 2.06, "In35–O65": 2.28, "Zn44–O104": 2.15, "Zn46–O96": 2.06, "Zn58–O271": 2.15, "O134–Al171": 2.08}, "broken_bonds_angstrom": {"Ga5–O96": 3.29, "In26–O76": 3.03, "In32–O257": 3.63, "Zn44–O264": 2.56, "Zn46–O92": 2.64, "O89–Al143": 2.69, "O134–Al179": 2.51, "Al187–O249": 2.59}, "largest_move_of_a_host_atom_angstrom": {"within 5 Å": 1.31, "beyond": 0.97}, "included_correction_for_periodic_images_eV": 0.19, "near_atoms_angstrom": {"O198": [-0.31, 0.48, -0.09], "Zn51": [-1.27, -0.92, -0.97], "Ga16": [0.91, -1.76, 1.01], "In4": [-0.76, 1.12, 1.87], "In27": [1.5, 0.58, -1.71], "O116": [1.93, -1.32, -0.51], "O88": [-0.55, -2.53, 0.08], "O232": [0.37, -0.74, 2.46], "O271": [1.25, 2.44, -0.78], "In26": [-0.88, 2.53, -1.04], "O69": [-0.18, 1.42, -2.77], "Zn58": [2.51, 1.9, 0.88], "O252": [-1.13, -1.09, -2.93], "O227": [1.21, 2.0, 2.42], "O128": [-3.15, -1.07, -0.75], "O247": [-2.92, 1.2, 1.56], "O87": [-0.84, 3.23, 1.17], "O257": [3.37, 1.05, -0.67], "O93": [-2.82, 1.78, -1.49], "In19": [3.94, -0.93, 0.3], "Zn48": [-3.61, 2.46, 0.14], "In9": [-4.05, 0.14, -2.11], "O80": [-0.3, 4.6, -1.35], "O256": [2.66, 4.05, 0.73], "In32": [1.92, 4.31, -1.31], "O109": [1.82, -4.58, -0.72], "Ga5": [4.57, 2.29, -1.24], "Ga20": [-2.18, 4.5, 1.66], "O96": [5.01, -0.97, -1.43], "O76": [-3.05, 4.35, 0.03], "Al143": [4.4, -1.0, -3.16], "O209": [1.29, 4.74, -3.33], "O135": [4.04, 3.99, -1.79], "O121": [5.48, 2.58, 0.32], "In28": [-3.07, -5.19, -1.39], "O89": [5.38, 1.47, -2.76], "Zn46": [5.47, -2.98, -1.4], "O104": [4.62, -4.18, 7.82], "O74": [2.27, -4.82, 9.47], "O193": [3.97, -2.14, 10.19], "Zn44": [4.15, -3.99, 9.91], "O138": [4.77, 5.27, 10.32]}}, "change of HSE06's formation energy in a cell of twice the area, eV": 0.01, "higher_forms_without_the_electronic_search": {"r²SCAN": [{"eV_higher": 0.36, "net_spin_moment_mu_B": 0, "new_bonds_angstrom": {"In4–O271": 2.12, "Ga16–O198": 1.96, "In26–O271": 2.14, "Zn46–O77": 2.19, "Zn46–O128": 2.11, "Zn51–O271": 1.89, "Zn58–O198": 2.04, "O73–Al151": 1.93, "O134–Al171": 2.17}, "broken_bonds_angstrom": {"In26–O198": 3.53, "Zn46–O136": 2.96, "Zn51–O198": 2.93, "Zn58–O256": 2.5, "Al151–O233": 2.71}}]}}], "HSE06's levels beyond that range, without the electronic search, eV": {"+2/+1": -0.44}, "charges_tried_and_not_held": {"r²SCAN": {"+2": "a hole lay in the stack's own filled states, wholly or in part", "+1": "the charge or a change of bonds went elsewhere in the stack"}}, "agreement_of_the_functionals": {"formation_energies_of_one_sign": "3 of 4"}, "run_times": ["r²SCAN relaxation in our DFT code, 27 runs (270 to 271 atoms): 64 to 910 s each on 16 vCPUs (AMD EPYC, AMD EPYC 9755, Intel Xeon, Intel Xeon 6975P-C).", "search of the defect's forms with the learned potential PET-MAD, 2 runs (271 atoms): 323 to 508 s each on 16 vCPUs (AMD EPYC).", "r²SCAN single point with a search for lower states in our DFT code, 5 runs (270 to 271 atoms): 129 to 240 s each on 16 vCPUs (AMD EPYC, Intel Xeon, Intel Xeon 6975P-C).", "r²SCAN rough single points on the proposed forms in our DFT code, 5 runs (271 atoms): 103 to 225 s each on 16 vCPUs (AMD EPYC, AMD EPYC 9R45, Intel Xeon).", "relaxations with a learned potential, and not DFT, 6 runs (271 atoms): 8 to 17 s each on one shared H100.", "HSE06 relaxation in our DFT code, 2 runs (270 to 540 atoms): 25 to 32 s each on one H200.", "HSE06 single point with a search for lower states in our DFT code, 7 runs (270 to 271 atoms): 598 to 2,031 s each on 32 vCPUs (AMD EPYC, Intel Xeon).", "HSE06 relaxation in our DFT code, 4 runs (271 atoms): 461 to 1,520 s each on 16 vCPUs (AMD EPYC, AMD EPYC 9755, Intel Xeon 6975P-C).", "HSE06 relaxation in our DFT code, 5 runs (271 atoms): 537 to 2,043 s each on 32 vCPUs (AMD EPYC).", "HISS single point with a search for lower states in our DFT code, 5 runs (270 to 271 atoms): 762 to 1,443 s each on 32 vCPUs (AMD EPYC, Intel Xeon).", "TASK single point with a search for lower states in our DFT code, 5 runs (270 to 271 atoms): 136 to 541 s each on 16 vCPUs (AMD EPYC, Intel Xeon, Intel Xeon 6975P-C, Intel Xeon Platinum 8375C).", "HSE06 relaxation in our DFT code, 4 runs (541 atoms): 56 to 154 s each on one H100."]}